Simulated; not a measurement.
{"formula": "Li4P2S6", "space_group": "P-3m1", "property": "spin–orbit splittings at the band edges", "method": {"name": "r²SCAN with spin–orbit coupling", "program": "dft", "known_error": "In our tests on 11 semiconductors with no atom heavier than tellurium, r²SCAN's split-off energies were typically 5% under the measured ones (in Carrier and Wei, arXiv:cond-mat/0403409), while its gaps are usually too narrow, and its spin splittings have had only one test against measurement (Sakano et al., arXiv:1205.3005)."}, "notes": ["The bands, and so the gap, were made self-consistent with spin–orbit coupling, with no atom moved.", "The crystal has an inversion, which with time reversal keeps every level twofold, so no band's spins are split.", "Coordinates of k are in the reciprocal axes of the conventional cell.", "The remaining notes are on the crystal's structure and ground state.", "The gap in r²SCAN is typically 20 to 30% too narrow, by our tests."], "caution": "The crystal's structure or ground state is in some doubt; see the notes after the results.", "structure": {"cell": {"a": 10.54, "c": 6.609}, "sites": [["Li", "6g", 0.3332, 0, 0], ["Li", "6h", 0.3334, 0, 0.5], ["P", "2c", 0, 0, 0.1697], ["P", "2d", "1/3", "2/3", 0.3238], ["P", "2d", "1/3", "2/3", 0.6652], ["S", "6i", 0.1082, 0.8918, 0.2412], ["S", "6i", 0.2253, 0.7747, 0.739], ["S", "6i", 0.4416, 0.5584, 0.2532]], "relaxed_in": "r²SCAN", "starting_structure": "a measured one from the Crystallography Open Database"}, "values": {"r²SCAN_gap_without_the_coupling_eV": 3.06, "r²SCAN_gap_with_the_coupling_eV": 3.06, "valence_top_at": "Γ", "conduction_bottom_at": "near k = (0, 0, 0.29)", "valence_spin_splitting_meV": 0, "valence_spin_splitting_coefficient_α_eV_Å": 0, "conduction_spin_splitting_meV": 0, "conduction_spin_splitting_coefficient_α_eV_Å": 0}, "measured": ["Measured on Li4P2S6 (trigonal P321): band gap 3.74 eV (powder, diffuse reflectance spectroscopy)."], "ground_state": {"method": "r²SCAN", "program": "dft", "energy_above_hull_meV_per_atom": 0, "magnetic_order": "none"}, "notes_on_the_results": {"notes": ["Without the coupling, neither edge is a threefold level that lies clear of the other bands, so no split-off energy is given.", "The remaining notes are on the crystal's structure and ground state.", "The crystal's relaxation began in space group P321 with 36 atoms in the primitive cell, and ended within 0.03 Å of the higher symmetry of space group P-3m1.", "Learned potentials relaxed some other structures of this formula and put them higher, and DFT didn't calculate them, so one may still be lower."]}, "run_times": {"this_property": ["r²SCAN+SOC single point with band energies (36 atoms, 18 k-points, with a search for the band edges over many further k-points): 18 s on 16 vCPUs (AMD EPYC)."]}}